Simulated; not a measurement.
{"formula": "LaRhPdSnSb", "space_group": "P4/nmm", "property": "magnetic ground state among collinear orders", "method": {"name": "r²SCAN", "program": "dft", "known_error": "On metals with no moment on V to Ni or in an f shell in our tests, it told rightly whether a magnet has a net moment or is an antiferromagnet in 4 of 7, gave moments to 7 of 18 that have no magnetic order, and made weak magnets' moments several times too large. Its competing phases and elements may have used any of our builds. Put on one zero, their energies agreed within 0.13 meV per atom in nine of ten, but about one magnetic run in fifty ended in another state."}, "notes": ["The moments are spins alone, and a site's is that within a sphere whose radius is about 0.4 of its atom's shortest bond.", "The values with spin–orbit coupling rest on a further run, with no atom moved and the spins started along c. All the others leave it out.", "The polarisation is averaged over about 0.1 eV.", "The magnetic orders were compared without spin–orbit coupling, which is strong on Rh, and can change which is lowest."], "caution": "Some of these results are doubtful; see the notes after them.", "structure": {"origin_choice": 2, "cell": {"a": 4.482, "c": 11.027}, "sites": [["La", "2c", 0.25, 0.25, 0.2382], ["Rh", "2a", 0.75, 0.25, 0], ["Pd", "2c", 0.25, 0.25, 0.6367], ["Sn", "2b", 0.75, 0.25, 0.5], ["Sb", "2c", 0.25, 0.25, 0.8734]], "relaxed_in": "r²SCAN", "starting_structure": "a calculated one from the Open Quantum Materials Database"}, "values": {"magnetic_order": "ferromagnetic", "kind_of_order_is_decided_in_this_method": false, "net_moment_μB_per_formula_unit": 0.41, "magnetisation_T": 0.043, "site_moments_μB": {"Rh": 0.39}, "spin_polarisation_at_fermi_level_percent": 7, "with_spin_orbit": {"sizes_of_spin_moments_μB": {"Rh": 0.41}, "net_spin_moment_μB_per_formula_unit": 0.5}, "without_it_on_the_same_k_points": {"sizes_of_spin_moments_μB": {"Rh": 0.42}, "net_spin_moment_μB_per_formula_unit": 0.51}, "list_of_orders": [{"order": "parallel spins", "energy_meV_per_magnetic_atom": 0}, {"order": "spins opposed in none of the Rh–Rh pairs at 3.17 Å and all at 11.03 Å", "energy_meV_per_magnetic_atom": 0.9}, {"order": "spins opposed in half of the Rh–Rh pairs at 3.17 Å and all at 11.03 Å (0.2 μB on Rh)", "energy_meV_per_magnetic_atom": 11.7}, {"order": "spins opposed in half of the Rh–Rh pairs at 3.17 Å and none at 11.03 Å (0.2 μB on Rh)", "energy_meV_per_magnetic_atom": 11.9}]}, "ground_state": {"method": "r²SCAN", "program": "dft", "energy_above_hull_meV_per_atom": 33}, "notes_on_the_results": {"notes": ["By their coarse meshes of k-points, the list's energies can be several meV off.", "The magnetic order is undecided, since the lowest states are too close to rank with confidence. One of them has opposed spins and no net moment, and the values are for another. DFT often gives a metal weak moments that the real one lacks, so this one's may not be real.", "This is the lowest state found from ten collinear starts. The list's distances and energies, per Rh, are from rougher runs with fewer k-points, on the structure relaxed from parallel spins. With the full k-points, and relaxed only where that promised a gain, the best other state lies 0.7 meV per Rh higher. The list leaves out further states, from +16.5 up."]}}